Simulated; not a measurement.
{"material": "Rh(111) on MgGa₂O₄(001) (spinel structure)", "family": "metal films on oxides and halides", "design": {"metal": "Rh(111)", "substrate": "MgGa2O4(001)"}, "interface": "Rh(111) on MgGa₂O₄(001) (spinel structure)", "metal_structure": "fcc", "model": "A clean film on a clean face, at 0 K. It is strained to a common cell with at least six of its atoms to a layer, and never to a smaller one or a multiple of that, even where the two lattices match, so it usually meets the face at many different sites. The work of adhesion is the work to part them, or twice the metal's surface energy if that is less. The contact angle follows from it by the Young–Dupré equation.", "method": "r²SCAN+rVV10 with PAW at 450 eV, in the DFT code. The learned potential PET-MAD searched for the face's reconstruction and the film's placing, and DFT relaxed the lowest that it found, with the ceramic's lower half held and the film's outer layers rigid. There is no dipole correction. Each material's crystal and surface energy, and an insulator's band edges, were calculated once beforehand, and aren't among this design's timed runs.", "check_against_measurements": {"summary": "The work of adhesion was compared with published wetting, mostly read at second hand (Harding 1970, Ogino 1973, Li 1992, Gladkikh 2015, and others). Nearly all is of liquid drops, whose works were divided by 0.78, the median ratio of the liquids' measured tensions to the calculated surface energies. On 46 pairs, changes were 0.73 J/m² off, against 0.84 for predicting none, but changes of substrate alone were no better than predicting none, and Fe, Co and Ni on silica came out about 1 J/m² too low. So the least change is supported only for a change of metal. A single contact angle, fitted to all pairs, does better, at 0.60. Pairs that reacted in the laboratory were left out, though some are allowed here, such as Ti on MgO. The angle was not scored, and the height and the barrier are unchecked. Three pairs that were found later, on Y₂O₃ and BaTiO₃, were missed by 0.4 to 0.6 J/m², and leave those figures nearly as they are. Only 16 of the listed crystals were compared, so the rest are unchecked, as are films of Sb, Bi and compounds.", "properties": {"work of adhesion": {"bar": "missed, with an error in a change of 0.73 J/m² where at most 0.45 was allowed, and 73% of signs right where 80% were needed", "least_change_taken_as_resolved": "0.8 J/m²"}}, "failed": {"a work of adhesion's change between two substrates": "an error in a change of 0.68 J/m², against a bar of 0.45 and 0.60 for predicting no change"}}, "warnings": ["This face is polar, so half of its outermost plane was moved to the slab's other side. A real one may be compensated otherwise."], "work_of_adhesion_J_per_m2": 1.11, "work_to_part_J_per_m2": 1.11, "work_to_part_before_sides_relax_J_per_m2": 1.45, "work_to_part_by_PET_MAD_J_per_m2": 0.78, "given_back_as_sides_relax_J_per_m2": {"film": 0.1, "ceramic": 0.24}, "contact_angle_degrees": 126, "metal_surface_energy_J_per_m2": 2.67, "ceramic_surface_energy_mean_of_both_faces_J_per_m2": 1.37, "first_layer_above_highest_ceramic_atom_angstrom": 2.25, "first_layer_to_nearest_ceramic_atom": {"Rh–Mg": {"least_angstrom": 2.83, "mean_angstrom": 3.53, "film_atoms": 23, "film_atoms_near_the_least": 7, "near_means_within_angstrom": 0.35}, "Rh–O": {"least_angstrom": 2.2, "mean_angstrom": 2.71, "film_atoms": 23, "film_atoms_near_the_least": 9, "near_means_within_angstrom": 0.35}, "Rh–Ga": {"least_angstrom": 2.53, "mean_angstrom": 3.09, "film_atoms": 23, "film_atoms_near_the_least": 7, "near_means_within_angstrom": 0.35}}, "in_the_top_angstrom_of_a_cell_of_the_bare_face": "8 O, 3 Mg and 4 Ga", "area_angstrom2": 138.4, "film_principal_strains": [0.0297, -0.0593], "angle_as_laid_between_film_shortest_in_plane_bond_and_face_shortest_repeat_degrees": 8.1, "k_mesh": [2, 2, 1], "electron_barrier_with_HSE06_edges_eV": 1.91, "ceramic_HSE06_gap_on_its_mesh_eV": 5.2, "barrier_range_over_the_middle_atoms_eV": 0.55, "barrier_definition": "The bulk's HSE06 conduction edge, lined up on the electrostatic potential at the slab's middle atoms, less the slab's r²SCAN+rVV10 Fermi level. The range is the span of those atoms' line-ups. That span is between single sites of a thin, relaxed slab, and isn't the mean's error. In 173 test designs the innermost atoms alone moved the mean by at most about 0.25 eV.", "bulk_HSE06_and_r2SCAN_edges_seconds_on_16_CPUs": 27, "structure_relaxed_by_PET_MAD": {"cell_angstrom": [[0.0, 11.766, 0.0], [-11.766, 0.0, 0.0], [0.0, 0.0, 26.457]], "elements": ["Mg", "Mg", "O", "O", "O", "O", "O", "O", "O", "O", "Ga", "Ga", "Ga", "Ga", "Ga", "Ga", "Ga", "Ga", "O", "O", "O", "O", "O", "O", "O", "O", "Mg", "Mg", "Mg", "Mg", "O", "O", "O", "O", "O", "O", "O", "O", "Ga", "Ga", "Ga", "Ga", "Ga", "Ga", "Ga", "Ga", "O", "O", "O", "O", "O", "O", "O", "O", "Mg", "Mg", "Mg", "Mg", "O", "O", "O", "O", "O", "O", "O", "O", "Ga", "Ga", "Ga", "Ga", "Ga", "Ga", "Ga", "Ga", "O", "O", "O", "O", "O", "O", "O", "O", "Mg", "Mg", "Mg", "Mg", "O", "O", "O", "O", "O", "O", "O", "O", "Ga", "Ga", "Ga", "Ga", "Ga", "Ga", "Ga", "Ga", "O", "O", "O", "O", "O", "O", "O", "O", "Mg", "Mg", "Rh", "Rh", "Rh", "Rh", "Rh", "Rh", "Rh", "Rh", "Rh", "Rh", "Rh", "Rh", "Rh", "Rh", "Rh", "Rh", "Rh", "Rh", "Rh", "Rh", "Rh", "Rh", "Rh", "Rh", "Rh", "Rh", "Rh", "Rh", "Rh", "Rh", "Rh", "Rh", "Rh", "Rh", "Rh", "Rh", "Rh", "Rh", "Rh", "Rh", "Rh", "Rh", "Rh", "Rh", "Rh", "Rh", "Rh", "Rh", "Rh", "Rh", "Rh", "Rh", "Rh", "Rh", "Rh", "Rh", "Rh", "Rh", "Rh", "Rh", "Rh", "Rh", "Rh", "Rh", "Rh", "Rh", "Rh", "Rh", "Rh", "Rh", "Rh", "Rh", "Rh", "Rh", "Rh", "Rh", "Rh", "Rh", "Rh", "Rh", "Rh", "Rh", "Rh", "Rh", "Rh", "Rh", "Rh", "Rh", "Rh", "Rh", "Rh", "Rh"], "positions_angstrom": [[-7.322, 7.349, 5.757], [-1.439, 1.466, 5.757], [-11.762, 5.614, 5.52], [-5.879, 11.498, 5.52], [-0.006, 11.727, 5.5], [-5.889, 5.844, 5.5], [-11.763, 2.979, 5.5], [-5.88, 8.862, 5.5], [-0.006, 9.092, 5.522], [-5.889, 3.209, 5.522], [-7.309, 4.41, 5.784], [-1.426, 10.294, 5.784], [-1.409, 4.402, 5.764], [-7.292, 10.286, 5.764], [-10.344, 4.412, 5.784], [-4.461, 10.296, 5.784], [-4.476, 4.422, 5.764], [-10.36, 10.305, 5.764], [-8.707, 5.731, 5.735], [-2.824, 11.614, 5.735], [-3.066, 5.73, 5.709], [-8.949, 11.613, 5.709], [-8.944, 3.096, 5.731], [-3.061, 8.98, 5.731], [-2.819, 3.093, 5.712], [-8.702, 8.976, 5.712], [-10.326, 1.476, 5.753], [-4.443, 7.359, 5.753], [-0.002, 7.354, 6.497], [-5.885, 1.47, 6.497], [-10.145, 4.428, 7.716], [-4.262, 10.312, 7.716], [-4.273, 4.397, 7.688], [-10.156, 10.281, 7.688], [-7.506, 4.395, 7.716], [-1.622, 10.278, 7.716], [-1.611, 4.428, 7.688], [-7.494, 10.312, 7.688], [-8.793, 2.945, 7.816], [-2.91, 8.828, 7.816], [-2.978, 2.952, 7.774], [-8.862, 8.835, 7.774], [-2.906, 5.873, 7.773], [-8.789, 11.756, 7.773], [-8.858, 5.879, 7.814], [-2.975, 11.763, 7.814], [-1.558, 7.348, 7.798], [-7.441, 1.465, 7.798], [-7.569, 7.361, 7.781], [-1.686, 1.478, 7.781], [-4.199, 7.348, 7.779], [-10.082, 1.464, 7.779], [-10.211, 7.36, 7.799], [-4.328, 1.477, 7.799], [0.0, 10.296, 8.787], [-5.883, 4.412, 8.787], [0.0, 4.412, 8.787], [-5.883, 10.296, 8.787], [-2.942, 8.605, 9.798], [-8.82, 2.746, 9.776], [-8.816, 8.729, 9.756], [-2.96, 2.844, 9.743], [-2.96, 5.981, 9.768], [-8.808, 0.104, 9.734], [-8.829, 6.098, 9.792], [-2.942, 0.195, 9.78], [-10.308, 1.453, 9.716], [-4.429, 7.317, 9.72], [-10.328, 7.377, 9.786], [-4.438, 1.496, 9.772], [-1.448, 7.324, 9.79], [-7.324, 1.445, 9.769], [-1.459, 1.492, 9.722], [-7.346, 7.397, 9.732], [-0.027, 2.801, 9.884], [-5.869, 8.668, 9.948], [-11.733, 8.713, 9.978], [-5.871, 2.828, 9.959], [-11.733, 0.136, 9.885], [-5.883, 6.036, 9.936], [-0.052, 5.996, 9.984], [-5.884, 0.122, 9.949], [-8.877, 5.879, 11.801], [-2.921, 11.766, 11.799], [-2.995, 4.391, 10.977], [-8.77, 10.32, 10.946], [-1.366, 7.489, 11.847], [-7.254, 1.559, 11.785], [-1.351, 1.361, 11.759], [-7.244, 7.268, 11.877], [-10.414, 1.576, 11.755], [-4.537, 7.443, 11.933], [-10.415, 7.234, 11.801], [-4.509, 1.374, 11.794], [-11.676, 11.795, 11.846], [-5.908, 5.875, 11.901], [-11.88, 5.872, 11.98], [-5.929, 11.788, 11.949], [-0.076, 2.915, 11.854], [-5.899, 8.833, 11.933], [0.115, 8.847, 11.957], [-5.84, 2.909, 11.948], [-10.414, 4.355, 12.09], [-4.294, 10.258, 12.148], [-10.39, 10.381, 12.063], [-4.698, 4.423, 12.016], [-1.292, 10.343, 12.08], [-7.454, 4.442, 12.1], [-1.339, 4.333, 12.038], [-7.087, 10.301, 11.954], [-2.903, 8.826, 11.799], [-8.844, 2.934, 11.789], [-13.665, 7.98, 14.365], [-15.307, 10.046, 14.286], [-17.836, 9.517, 14.482], [-20.37, 8.997, 14.495], [-11.142, 8.499, 14.457], [-14.216, 12.613, 14.491], [-16.776, 12.129, 14.44], [-19.329, 11.609, 14.434], [-21.891, 11.006, 14.224], [-12.738, 10.533, 14.226], [-15.695, 14.659, 14.462], [-18.284, 14.155, 14.437], [-20.863, 13.607, 14.462], [-11.656, 13.069, 14.402], [-14.665, 17.222, 14.486], [-17.167, 16.72, 14.348], [-19.722, 16.235, 14.223], [-22.287, 15.752, 14.22], [-13.113, 15.237, 14.301], [-16.215, 7.487, 14.213], [-18.799, 7.004, 14.289], [-21.36, 18.262, 14.481], [-12.13, 17.73, 14.505], [-12.264, 7.506, 16.647], [-13.841, 9.521, 16.484], [-16.382, 9.005, 16.569], [-18.92, 8.493, 16.623], [-21.466, 8.007, 16.66], [-12.78, 12.077, 16.584], [-15.324, 11.583, 16.618], [-17.878, 11.098, 16.622], [-20.456, 10.552, 16.595], [-11.264, 10.047, 16.564], [-14.263, 14.171, 16.593], [-16.862, 13.642, 16.621], [-19.458, 13.099, 16.623], [-22.011, 12.564, 16.567], [-13.283, 16.699, 16.65], [-15.827, 16.188, 16.63], [-18.381, 15.691, 16.579], [-20.925, 15.2, 16.512], [-11.708, 14.685, 16.523], [-14.826, 6.994, 16.575], [-17.382, 18.219, 16.486], [-19.932, 17.708, 16.559], [-22.49, 17.199, 16.635], [-10.842, 6.971, 18.77], [-12.377, 9.017, 18.77], [-14.935, 8.506, 18.77], [-17.493, 7.994, 18.77], [-20.051, 7.483, 18.77], [-11.354, 11.575, 18.77], [-13.912, 11.064, 18.77], [-16.47, 10.552, 18.77], [-19.028, 10.04, 18.77], [-21.585, 9.529, 18.77], [-12.889, 13.622, 18.77], [-15.446, 13.11, 18.77], [-18.004, 12.598, 18.77], [-20.562, 12.087, 18.77], [-11.865, 16.18, 18.77], [-14.423, 15.668, 18.77], [-16.981, 15.156, 18.77], [-19.539, 14.645, 18.77], [-22.097, 14.133, 18.77], [-13.4, 18.226, 18.77], [-15.958, 17.714, 18.77], [-18.516, 17.203, 18.77], [-21.074, 16.691, 18.77], [-13.571, 7.994, 20.957], [-15.105, 10.041, 20.957], [-17.663, 9.529, 20.957], [-20.221, 9.017, 20.957], [-11.013, 8.506, 20.957], [-14.082, 12.598, 20.957], [-16.64, 12.087, 20.957], [-19.198, 11.575, 20.957], [-21.756, 11.064, 20.957], [-12.548, 10.552, 20.957], [-15.617, 14.645, 20.957], [-18.175, 14.133, 20.957], [-20.733, 13.622, 20.957], [-11.524, 13.11, 20.957], [-14.594, 17.203, 20.957], [-17.152, 16.691, 20.957], [-19.71, 16.18, 20.957], [-22.268, 15.668, 20.957], [-13.059, 15.156, 20.957], [-16.129, 7.483, 20.957], [-18.686, 6.971, 20.957], [-21.244, 18.226, 20.957], [-12.036, 17.714, 20.957]]}, "structure_relaxed_by_DFT": {"cell_angstrom": [[0.0, 11.766, 0.0], [-11.766, 0.0, 0.0], [0.0, 0.0, 26.457]], "elements": ["Mg", "Mg", "O", "O", "O", "O", "O", "O", "O", "O", "Ga", "Ga", "Ga", "Ga", "Ga", "Ga", "Ga", "Ga", "O", "O", "O", "O", "O", "O", "O", "O", "Mg", "Mg", "Mg", "Mg", "O", "O", "O", "O", "O", "O", "O", "O", "Ga", "Ga", "Ga", "Ga", "Ga", "Ga", "Ga", "Ga", "O", "O", "O", "O", "O", "O", "O", "O", "Mg", "Mg", "Mg", "Mg", "O", "O", "O", "O", "O", "O", "O", "O", "Ga", "Ga", "Ga", "Ga", "Ga", "Ga", "Ga", "Ga", "O", "O", "O", "O", "O", "O", "O", "O", "Mg", "Mg", "Mg", "Mg", "O", "O", "O", "O", "O", "O", "O", "O", "Ga", "Ga", "Ga", "Ga", "Ga", "Ga", "Ga", "Ga", "O", "O", "O", "O", "O", "O", "O", "O", "Mg", "Mg", "Rh", "Rh", "Rh", "Rh", "Rh", "Rh", "Rh", "Rh", "Rh", "Rh", "Rh", "Rh", "Rh", "Rh", "Rh", "Rh", "Rh", "Rh", "Rh", "Rh", "Rh", "Rh", "Rh", "Rh", "Rh", "Rh", "Rh", "Rh", "Rh", "Rh", "Rh", "Rh", "Rh", "Rh", "Rh", "Rh", "Rh", "Rh", "Rh", "Rh", "Rh", "Rh", "Rh", "Rh", "Rh", "Rh", "Rh", "Rh", "Rh", "Rh", "Rh", "Rh", "Rh", "Rh", "Rh", "Rh", "Rh", "Rh", "Rh", "Rh", "Rh", "Rh", "Rh", "Rh", "Rh", "Rh", "Rh", "Rh", "Rh", "Rh", "Rh", "Rh", "Rh", "Rh", "Rh", "Rh", "Rh", "Rh", "Rh", "Rh", "Rh", "Rh", "Rh", "Rh", "Rh", "Rh", "Rh", "Rh", "Rh", "Rh", "Rh", "Rh"], "positions_angstrom": [[-7.322, 7.349, 5.757], [-1.439, 1.466, 5.757], [-11.762, 5.614, 5.52], [-5.879, 11.498, 5.52], [-0.006, 11.727, 5.5], [-5.889, 5.844, 5.5], [-11.763, 2.979, 5.5], [-5.88, 8.862, 5.5], [-0.006, 9.092, 5.522], [-5.889, 3.209, 5.522], [-7.309, 4.41, 5.784], [-1.426, 10.294, 5.784], [-1.409, 4.402, 5.764], [-7.292, 10.286, 5.764], [-10.344, 4.412, 5.784], [-4.461, 10.296, 5.784], [-4.476, 4.422, 5.764], [-10.36, 10.305, 5.764], [-8.707, 5.731, 5.735], [-2.824, 11.614, 5.735], [-3.066, 5.73, 5.709], [-8.949, 11.613, 5.709], [-8.944, 3.096, 5.731], [-3.061, 8.98, 5.731], [-2.819, 3.093, 5.712], [-8.702, 8.976, 5.712], [-10.326, 1.476, 5.753], [-4.443, 7.359, 5.753], [-0.002, 7.354, 6.497], [-5.885, 1.47, 6.497], [-10.145, 4.428, 7.716], [-4.262, 10.312, 7.716], [-4.273, 4.397, 7.688], [-10.156, 10.281, 7.688], [-7.506, 4.395, 7.716], [-1.622, 10.278, 7.716], [-1.611, 4.428, 7.688], [-7.494, 10.312, 7.688], [-8.793, 2.945, 7.816], [-2.91, 8.828, 7.816], [-2.978, 2.952, 7.774], [-8.862, 8.835, 7.774], [-2.906, 5.873, 7.773], [-8.789, 11.756, 7.773], [-8.858, 5.879, 7.814], [-2.975, 11.763, 7.814], [-1.558, 7.348, 7.798], [-7.441, 1.465, 7.798], [-7.569, 7.361, 7.781], [-1.686, 1.478, 7.781], [-4.199, 7.348, 7.779], [-10.082, 1.464, 7.779], [-10.211, 7.36, 7.799], [-4.328, 1.477, 7.799], [0.0, 10.296, 8.787], [-5.883, 4.412, 8.787], [0.0, 4.412, 8.787], [-5.883, 10.296, 8.787], [-2.934, 8.609, 9.782], [-8.821, 2.746, 9.764], [-8.814, 8.728, 9.745], [-2.959, 2.841, 9.731], [-2.952, 5.978, 9.753], [-8.809, 0.102, 9.724], [-8.823, 6.09, 9.775], [-2.943, 0.191, 9.765], [-10.308, 1.448, 9.719], [-4.423, 7.316, 9.733], [-10.322, 7.373, 9.788], [-4.44, 1.496, 9.773], [-1.439, 7.325, 9.791], [-7.323, 1.444, 9.768], [-1.458, 1.488, 9.724], [-7.339, 7.395, 9.739], [-0.026, 2.797, 9.859], [-5.864, 8.668, 9.914], [-11.725, 8.71, 9.955], [-5.874, 2.826, 9.93], [-11.734, 0.134, 9.863], [-5.88, 6.033, 9.908], [-0.045, 5.993, 9.956], [-5.881, 0.128, 9.918], [-8.863, 5.87, 11.775], [-2.923, 11.765, 11.775], [-2.988, 4.389, 10.956], [-8.772, 10.317, 10.935], [-1.355, 7.481, 11.817], [-7.257, 1.556, 11.767], [-1.348, 1.358, 11.738], [-7.234, 7.262, 11.849], [-10.415, 1.567, 11.739], [-4.53, 7.438, 11.882], [-10.401, 7.222, 11.779], [-4.514, 1.381, 11.775], [-11.686, 11.781, 11.827], [-5.889, 5.875, 11.877], [-11.868, 5.861, 11.961], [-5.929, 11.796, 11.926], [-0.066, 2.916, 11.826], [-5.876, 8.847, 11.9], [0.126, 8.837, 11.949], [-5.856, 2.926, 11.923], [-10.412, 4.342, 12.064], [-4.291, 10.245, 12.115], [-10.397, 10.384, 12.038], [-4.688, 4.422, 11.981], [-1.304, 10.336, 12.066], [-7.435, 4.428, 12.077], [-1.335, 4.319, 12.017], [-7.073, 10.302, 11.907], [-2.888, 8.819, 11.776], [-8.843, 2.926, 11.771], [-13.69, 7.984, 14.367], [-15.318, 10.057, 14.258], [-17.853, 9.519, 14.44], [-20.386, 9.009, 14.458], [-11.16, 8.512, 14.446], [-14.228, 12.626, 14.446], [-16.792, 12.121, 14.412], [-19.339, 11.604, 14.397], [-21.899, 11.028, 14.226], [-12.742, 10.552, 14.233], [-15.714, 14.658, 14.419], [-18.295, 14.156, 14.419], [-20.872, 13.615, 14.432], [-11.672, 13.096, 14.402], [-14.685, 17.231, 14.451], [-17.195, 16.726, 14.345], [-19.744, 16.234, 14.225], [-22.31, 15.751, 14.228], [-13.14, 15.24, 14.266], [-16.236, 7.491, 14.255], [-18.82, 7.009, 14.289], [-21.374, 18.269, 14.435], [-12.145, 17.743, 14.474], [-12.276, 7.507, 16.62], [-13.84, 9.534, 16.486], [-16.388, 9.024, 16.544], [-18.934, 8.505, 16.591], [-21.482, 8.016, 16.628], [-12.792, 12.085, 16.564], [-15.335, 11.592, 16.582], [-17.891, 11.102, 16.591], [-20.464, 10.565, 16.569], [-11.272, 10.056, 16.536], [-14.287, 14.176, 16.562], [-16.87, 13.652, 16.595], [-19.456, 13.115, 16.596], [-22.016, 12.579, 16.548], [-13.296, 16.704, 16.611], [-15.841, 16.199, 16.606], [-18.398, 15.691, 16.56], [-20.949, 15.195, 16.497], [-11.732, 14.684, 16.498], [-14.836, 6.994, 16.562], [-17.397, 18.226, 16.496], [-19.954, 17.718, 16.533], [-22.507, 17.211, 16.598], [-10.856, 6.986, 18.737], [-12.39, 9.032, 18.737], [-14.948, 8.52, 18.737], [-17.506, 8.009, 18.737], [-20.064, 7.497, 18.737], [-11.367, 11.59, 18.737], [-13.925, 11.078, 18.737], [-16.483, 10.567, 18.737], [-19.041, 10.055, 18.737], [-21.599, 9.544, 18.737], [-12.902, 13.636, 18.737], [-15.46, 13.125, 18.737], [-18.018, 12.613, 18.737], [-20.576, 12.102, 18.737], [-11.879, 16.194, 18.737], [-14.437, 15.683, 18.737], [-16.994, 15.171, 18.737], [-19.552, 14.659, 18.737], [-22.11, 14.148, 18.737], [-13.414, 18.24, 18.737], [-15.971, 17.729, 18.737], [-18.529, 17.217, 18.737], [-21.087, 16.706, 18.737], [-13.584, 8.009, 20.924], [-15.119, 10.055, 20.924], [-17.677, 9.544, 20.924], [-20.234, 9.032, 20.924], [-11.026, 8.52, 20.924], [-14.096, 12.613, 20.924], [-16.654, 12.102, 20.924], [-19.211, 11.59, 20.924], [-21.769, 11.078, 20.924], [-12.561, 10.567, 20.924], [-15.63, 14.66, 20.924], [-18.188, 14.148, 20.924], [-20.746, 13.636, 20.924], [-11.538, 13.125, 20.924], [-14.607, 17.217, 20.924], [-17.165, 16.706, 20.924], [-19.723, 16.194, 20.924], [-22.281, 15.683, 20.924], [-13.072, 15.171, 20.924], [-16.142, 7.497, 20.924], [-18.7, 6.986, 20.924], [-21.258, 18.24, 20.924], [-12.049, 17.729, 20.924]]}, "run_times": ["search of a film's placings with PET-MAD (204 atoms): 270 s on 16 vCPUs (AMD EPYC).", "r²SCAN+rVV10 relaxation of a slab, 5 runs (92 to 204 atoms): 59 to 703 s each on 16 vCPUs (AMD EPYC, Intel Xeon).", "r²SCAN+rVV10 levels of a slab (204 atoms): 131 s on 16 vCPUs (AMD EPYC)."]}